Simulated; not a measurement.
{"formula": "CoCO3", "space_group": "R-3c", "property": "relaxed structure and ground state", "method": {"name": "LAK", "program": "VASP 6.6.1", "in_general": "The crystal is relaxed with density functional theory in VASP, a plane-wave PAW code, using LAK, a meta-GGA functional, with spin. DFT starts from a learned potential's guess (PET-MAD or PET-OMat) where that lies near the starting structure, and from the starting structure too where the guess goes far. A few collinear magnetic orders are tried wherever a moment survives, and the relaxation keeps the starting symmetry unless such an order lowers it. All this is at 0 K, for perfectly ordered crystals, without zero-point energy, spin–orbit coupling, a Hubbard U or long-range dispersion forces. VASP gives the energies, forces and stresses, and our own optimiser moves the atoms and the cell, with the stress corrected for the finite cutoff."}, "values": {"volume_Å3_per_atom": 9.53, "density_g_per_cm3": 4.14, "formation_energy_eV_per_atom": -1.5, "band_gap_eV": 1.77, "least_direct_gap_eV": 1.95, "magnetic_order": "antiferromagnetic", "net_spin_moment_μB_per_formula_unit": 0.0, "largest_atomic_spin_moment_μB": 2.63}, "structure": {"cell": {"a": 4.694, "c": 14.99}, "sites": [["Co", "6b", 0, 0, 0], ["C", "6a", 0, 0, 0.25], ["O", "18e", 0.2745, 0, 0.25]], "relaxed_in": "LAK", "starting_structure": "a measured one from the Crystallography Open Database", "before_relaxation": {"space_group": "R-3c", "cell": {"a": 4.662, "c": 14.963}, "sites": [["Co", "6b", 0, 0, 0], ["C", "6a", 0, 0, 0.25], ["O", "18e", 0.2766, 0, 0.25]]}}, "measured": ["Measured at an unlisted temperature: a = 4.662 Å and c = 14.963 Å (Pertlik, Acta Crystallographica C, 1986; COD 9007713). The relaxed volume is 1.6% larger. In the measured cell, the relaxed fractional coordinates put every atom within 0.01 Å of its measured place."], "notes_on_the_results": {"notes": ["Relaxed CoCO₃: space group R-3c, 10 atoms in the primitive cell, 9.53 Å³ per atom, 4.14 g/cm³", "Neighbours: Co has 6 O at 2.13 Å [CoO₆ octahedron]. C has 3 O at 1.29 Å. O has 1 C at 1.29 Å and 2 Co at 2.13 Å. The shortest Co–Co distance is 3.69 Å.", "Formation energy: −1.500 eV per atom, from ferromagnetic fcc Co (space group Fm-3m; LAK puts this form 66 meV per atom lower than hcp Co), graphite (space group P6_3/mmc) and O₂ molecules.", "Magnetism: antiferromagnetic, with no net moment. Spins are opposed in all of the Co–Co pairs at 3.69 Å and in none at 4.69 Å. The spins form alternating (001) layers, 2.5 Å apart. The moments within atomic spheres, whose radii are about 0.4 of each atom's shortest bond and so grow with it, are Co ±2.63 μB.", "This is the lowest state found from seven collinear starts. On the structure relaxed from parallel spins, rougher runs with fewer k-points give the states these energies in meV per Co, by the share of Co–Co pairs that are opposed: this order (all at 3.69 Å and none at 4.69 Å), −8.1; 2/3 at 3.69 Å and 2/3 at 4.69 Å, −7.8; 1/3 at 3.69 Å and 2/3 at 4.69 Å, −7.3; half at 3.69 Å and none at 4.69 Å, −2.3; parallel, 0. With the full k-points, and relaxed only where that promised a gain, this state lies 8.1 meV per Co below parallel spins. Relaxing this order promised next to no gain, so its structure is the one to which the parallel start relaxed. The list leaves out further states, from −2.2 up.", "Band gap (LAK): 1.77 eV, indirect, from the zone-boundary point k = (0, 0.5, 1) to the zone-boundary point k = (0, 0, 1.5). The least direct gap is 1.95 eV, at the zone-boundary point k = (0, 0, 1.5). Here k is in the reciprocal axes of the conventional cell."]}, "run_times": {"this_calculation": ["VASP, LAK single point, 10 runs: from 46 s (10 atoms, 4×4×4 k-mesh, light settings) to 6.6 min (20 atoms, 32 k-points, spin-polarised, light settings) on 4 vCPUs (AMD EPYC), summing to 36 min.", "VASP, LAK single point, 2 runs (20 atoms, spin-polarised): 10 min (100 k-points) and 70 min (96 k-points) on 16 vCPUs (AMD EPYC).", "The learned potential PET-OMat, finite-difference Hessian to precondition DFT's relaxation (10 atoms): 9 s on 4 vCPUs (AMD EPYC).", "VASP, LAK relaxation (10 atoms, 4×4×4 k-mesh, spin-polarised, 4 steps): 5.0 min on 16 vCPUs (AMD EPYC).", "VASP, LAK single point with band energies (10 atoms, 200 k-points, bands at 228 k-points, spin-polarised): 7.6 min on 16 vCPUs (Intel Xeon).", "Together these used 27 vCPU-hours."]}}